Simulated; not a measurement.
{"formula": "Cs2USe3", "space_group": "C2/m", "property": "relaxed structure and formation energy", "method": {"name": "r²SCAN+rVV10", "program": "dft", "known_error": "On compounds of Pa to Cm in our tests, with or without rVV10, it missed over 50 measured formation enthalpies by 0.07 to 0.08 eV per atom and 147 volumes by 2.2% on average. Its competing phases and elements may have used any of our builds. Put on one zero, their energies agreed within 0.13 meV per atom in nine of ten, but about one magnetic run in fifty ended in another state."}, "notes": ["A learned potential took the relaxation's first steps, and DFT finished it. No distortion of lower symmetry was looked for, except any that an order of spins or orbitals brings, so the crystal may be unstable against one.", "The values with spin–orbit coupling rest on a further run, with no atom moved and the spins started along c. All the others leave it out. With Pa to Cm we haven't tested the coupling's effect on the formation energy against measurement, and it can differ much between functionals and between programs.", "The hull is built from a list of measured and predicted phases of these elements, in the same method. Most of those were relaxed by a learned potential and then loosely by DFT, which in a few left the potential's cell as it was.", "In our tests the cohesive energies of Th to Cm missed by up to 1 eV per atom.", "A label such as Cs1 counts that element's sites, in the structure's order.", "The formation energy is relative to bcc Cs, α-U and trigonal Se.", "A partly filled 5f shell has several states in r²SCAN, and a calculation can end in one that is up to 0.1 eV per atom above the lowest, with another gap and another ranking of the magnetic orders.", "The moments on uranium are the spins alone, without the orbital moment, which opposes the spin and is usually as large or larger. The real moments on uranium, and their order, may be quite different, or they may vanish.", "Uranium has no stable isotope, so this crystal is radioactive.", "r²SCAN+rVV10 can choose the wrong magnetic order, or give one to a crystal that really has none."], "structure": {"cell": {"a": 7.761, "b": 13.379, "c": 8.752, "beta": 107.41}, "sites": [["Cs", "2a", 0, 0, 0], ["Cs", "2d", 0, 0.5, 0.5], ["Cs", "4g", 0, 0.3531, 0], ["U", "4h", 0, 0.1681, 0.5], ["Se", "4i", 0.1723, 0, 0.6898], ["Se", "8j", 0.2342, 0.1975, 0.3016]], "relaxed_in": "r²SCAN+rVV10", "before_relaxation": {"source": "a guess, made by putting other elements into another crystal's structure, and relaxing or resizing it with learned potentials", "space_group": "C2/m", "cell": {"a": 7.872, "b": 13.582, "c": 8.821, "beta": 107.7}, "sites": [["Cs", "2a", 0, 0, 0], ["Cs", "2d", 0, 0.5, 0.5], ["Cs", "4g", 0, 0.3509, 0], ["U", "4h", 0, 0.1676, 0.5], ["Se", "4i", 0.1719, 0, 0.6869], ["Se", "8j", 0.2349, 0.197, 0.3069]]}}, "values": {"formation_energy_eV_per_atom": -1.558, "energy_above_hull_meV_per_atom": 0, "cohesive_energy_eV_per_atom": 4.17, "band_gap_eV": 0.82, "gap_is_direct": false, "least_direct_gap_eV": 0.85, "density_g_per_cm3": 5.67, "volume_Å3_per_atom": 36.13, "magnetic_order": "antiferromagnetic", "kind_of_order_is_decided_in_this_method": true, "net_moment_μB_per_formula_unit": 0.0, "formation_energy_with_spin_orbit_eV_per_atom": -1.56, "band_gap_with_spin_orbit_eV": 0.75, "dimensions_of_bonding": 3, "is_polar": false, "nearest_neighbours_Å": {"U–Se": 2.88, "Cs–Se": 3.37}, "neighbours": {"Cs1": "6 Se (2 at 3.37 and 4 at 3.79 Å, the nearest two 180° apart)", "Cs2": "6 Se (2 at 3.43 and 4 at 3.48 Å) [CsSe₆ octahedron, angles 80 to 100°]", "Cs3": "6 Se (2 at 3.43, 2 at 3.68 and 2 at 3.87 Å)", "U": "6 Se (2 at 2.88 and 4 at 2.89 Å) [USe₆ octahedron, angles 77 to 103°]", "Se1": "2 U at 2.88 Å (103° apart) and 4 Cs (1 at 3.37, 1 at 3.43 and 2 at 3.68 Å)", "Se2": "2 U at 2.89 Å (101° apart) and 4 Cs at 3.43 to 3.87 Å"}, "shortest_distances_of_other_pairs_Å": {"Cs–Cs": 3.93}, "lowest_mixture_of_other_formulas": [{"formula": "Cs3USe4", "space_group": "P2/c", "share_of_atoms": 0.667, "formation_energy_eV_per_atom": -1.49, "structure_is_by_analogy": true}, {"formula": "CsUSe2", "space_group": "P6_3/mmc", "share_of_atoms": 0.333, "formation_energy_eV_per_atom": -1.624, "structure_is_from": "Alexandria"}], "energy_above_that_mixture_meV_per_atom": -24}, "notes_on_the_results": {"notes": ["Through its 6 Se, U shares edges with 3 U. That count leaves out Cs.", "Learned potentials relaxed some other structures of this formula and put them higher, and DFT didn't calculate them. The nearest is in space group Cmcm, and is estimated to lie about 60 meV per atom higher.", "The relaxed crystal is itself among the listed phases, one built by analogy with a form of K₂UTe₃.", "The band gap is indirect, from a point near k = (0.64, 0, −0.47) to the zone-boundary point k = (0, 1, 0). The least direct gap lies at a point near k = (0.63, 0, −0.51). r²SCAN puts the filled 5f levels of uranium too high and the empty ones too low, so the real gap may be much wider than r²SCAN's. Here k is in the reciprocal axes of the conventional cell."]}, "run_times": {"relaxation_and_ground_state": ["The learned potential PET-OMat, first guess at the structure, which DFT may not use (12 atoms): 7 s on 4 vCPUs (Intel Xeon).", "r²SCAN+rVV10 single point (12 atoms, 3×3×3 k-mesh, spin-polarised): 79 s on 4 vCPUs (Intel Xeon).", "r²SCAN+rVV10 single point, 10 runs: from 8 s (12 atoms, 100 k-points, light settings) to 69 s (24 atoms, 72 k-points, spin-polarised, light settings) on 16 vCPUs (AMD EPYC), summing to 5.5 min.", "r²SCAN+rVV10 relaxation, 6 runs (spin-polarised): from 2.4 min (24 atoms, 48 k-points, 2 steps) to 6.1 min (24 atoms, 24 k-points, 8 steps) on 16 vCPUs (AMD EPYC), summing to 22 min.", "r²SCAN+rVV10 single point, 4 runs (spin-polarised, light settings): from 31 s (12 atoms, 100 k-points) to 2.0 min (24 atoms, 60 k-points) on 16 vCPUs (AMD EPYC), summing to 4.6 min.", "r²SCAN+rVV10 single point with band energies, 4 runs (12 atoms, spin-polarised): from 23 s (30 k-points, bands at 13 k-points) to 97 s (96 k-points, bands at 52 k-points) on 16 vCPUs, summing to 4.1 min.", "r²SCAN+rVV10+SOC single point with band energies (12 atoms, 30 k-points, bands at 13 k-points): 9.7 min on 16 vCPUs (Intel Xeon).", "Together these used 12 vCPU-hours."]}}